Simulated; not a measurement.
{"formula": "Cu3Co3S8", "space_group": "R-3m", "property": "Bader charges", "method": {"name": "r²SCAN, with Bader's analysis of the density", "program": "our DFT code", "known_error": "In our tests on over 100 crystals, our DFT code's and VASP's mean charges of an element differed by 0.01 e in the median, and by about 0.3 e at most, in perchlorates, where our DFT code's match a calculation with all the electrons."}, "notes": ["Sites are numbered by element in the order of the structure's list, and are given only where an element's atoms differ by 0.05 e or more.", "A Bader charge is not an oxidation state: in a salt it's usually smaller, and in an alloy it also counts how the atoms share the space.", "Our own script averages the atoms' charges, and gives any maximum of the density on a bond between two like atoms of a non-metal or metalloid to those atoms.", "Electrons between the atoms, as in an electride, count as an atom's unless the density has a maximum there."], "structure": {"cell": {"a": 6.663, "c": 16.763}, "sites": [["Cu", "3a", 0, 0, 0], ["Cu", "6c", 0, 0, 0.3736], ["Co", "9d", 0.5, 0, 0.5], ["S", "6c", 0, 0, 0.2378], ["S", "18h", 0.1533, 0.8467, 0.0911]], "relaxed_in": "r²SCAN", "starting_structure": "a calculated one from the Alexandria database"}, "values": {"mean_charges_e": {"Cu": 0.65, "Co": 0.81, "S": -0.55}, "charges_of_unlike_sites_e": {"Cu1": 0.74, "Cu2": 0.61}, "mean_basin_volumes_Å3": {"Cu": 12.1, "Co": 9.0, "S": 18.9}}, "ground_state": {"method": "r²SCAN", "program": "our DFT code", "energy_above_hull_meV_per_atom": 35, "magnetic_order": "none"}, "run_times": {"this_property": ["Our DFT code, r²SCAN single point with Bader charges (14 atoms, 432 k-points): 41 s on 4 vCPUs (AMD EPYC)."]}}